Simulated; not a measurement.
{"material": "amorphous SiO₂/largely crystalline HfO₂ with an oxide layer of 75% Pr and 25% Gd", "family": "dipole layers between amorphous silica and largely crystalline hafnia", "design": {"dopant": "Pr", "codopant": "Gd", "share": 25}, "added_cations_1e14_per_cm2": {"Gd": 1.81, "Pr": 5.44}, "method": "Learned potentials made this structure. NEP89 quenched the two films, and PET-MAD relaxed them, and then, with every mass set to 25 u, melted the middle of the stack at 5000 K, held it at 3200 K for 4.5 ps, cooled it to 1400 K in 9 ps and then to 100 K, and relaxed it. r²SCAN in VASP at 420 eV (PAW, Γ point, dipole correction) then relaxed it for up to 12 steps, towards 0.12 eV/Å. Atoms tagged 0 stayed where the potentials put them, and those tagged 2 moved as one body. A threshold shift is the vacuum step of a blank, which is the same stack with a layer of HfO₂, less this stack's. The learned potential is poor for open 4f shells, so it melted Y in place of Gd, and only the DFT relaxation tells the two apart. There Gd is trivalent, with its 4f electrons held in the core, so their levels are left out of the gap. The learned potential is poor for open 4f shells, so it melted La in place of Pr, and only the DFT relaxation tells the two apart. There Pr is trivalent, with its 4f electrons held in the core, so their levels are left out of the gap. Our DFT code has no PAW file of Eu, Gd or Yb with 4f in the core, so VASP calculated these cells. The undoped ones are our DFT code's.", "check_against_measurements": "This method missed its check: for six elements, differences between mean shifts were 0.32 V off, where 0.25 was allowed and predicting no change gives 0.44. That supports a large change's direction, and not its size. The other quantities are unchecked. Measured with Gd alone, in other stacks: about −0.35 V from a cap of unknown dose, though +0.11 V without the gate's silicon overlayer (Caraveo-Frescas et al., Applied Physics Letters, 2012). No measured shift was compared for Pr.", "limits": "There is no silicon channel, gate metal or fixed charge, and the layer was put at the interface by hand. The potentials have no explicit long-range electrostatics. PET-MAD's energies favour large dipoles more than r²SCAN's do, so it probably exaggerates differences between layers. The slab's free faces can set its gap. The melt's height is fixed by an assumed volume for each oxide, which the added thickness mostly repeats.", "note": "This is one small glass. Its step scatters from glass to glass by 0.6 to 1.2 V, depending on the layer, so only the mean of many is a prediction. A state's shares are of its weight inside VASP's PAW spheres, and another division would give other shares.", "caution": "Some of these results are doubtful; see the notes after them.", "zero_of_the_shifts": "The blank only adds HfO₂ to HfO₂, which should shift nothing, yet its vacuum step lies 0.26 ± 0.05 V from that of the stack with no layer, for an unknown cause. So the zero of these shifts is unsure by about that much, and those from the blank were mostly more negative than the measured ones.", "threshold_shift_of_all_cells_V": {"mean": -0.551, "standard_error": 0.065, "cells": 128, "mean_from_the_stack_with_no_layer": -0.287}, "r2SCAN": {"vacuum_step_hafnia_less_silica_eV": -0.943, "slab_gap_eV": 4.019, "highest_filled_state_shares": {"Si": 0.0, "O": 0.93, "Hf": 0.02, "Pr": 0.04, "Gd": 0.02}, "lowest_empty_state_shares": {"Si": 0.0, "O": 0.14, "Hf": 0.86, "Pr": 0.0, "Gd": 0.0}, "threshold_shift_V": -0.305, "largest_force_left_eV_per_angstrom": 0.071, "dopants": {"Gd": {"effective_coordination_number": 4.8, "oxygen_bond_angstrom": 2.247, "share_of_its_oxygens_on_Si": 0.5, "share_of_its_oxygens_on_Hf": 0.2}, "Pr": {"effective_coordination_number": 5.6, "oxygen_bond_angstrom": 2.421, "share_of_its_oxygens_on_Si": 0.32, "share_of_its_oxygens_on_Hf": 0.56}}, "Si_O_Si_bridges": 44, "oxygens_on_one_Si": 8, "O_O_bonds": 0}, "structure_from_the_learned_potentials": {"cell_angstrom": [10.5, 10.5, 29.0], "elements": "Si O O O O O O Si O Si O O Si O Si Si O O O O O O O Si O Si Si Si O Si O O Si O Si O O O Si Si O O O O O O Si Si O O O O O O Si Si O O O O O Si Si O O O O Si O Si O Si Hf O O Hf O O Hf Hf Hf O O Hf O O Hf O O O O O O Hf Hf O O Hf O O O O O O O O Hf O O Hf O O Hf Hf O O Hf O O O O O O Hf O Hf O O O Hf O O O Hf Hf Hf Hf O O O O O Hf Hf O O Pr O O O Gd O Pr O Pr O Gd O O O O Pr Pr Pr", "tags": "11101010101011101001100101010110001111101001011000011100110100110100000121111222111222112121221211121112111222122122121122212111121221212121222211111111111111111111", "positions_angstrom": [[7.152, 4.083, 11.834], [2.534, 0.017, 10.955], [2.234, 7.011, 15.741], [4.388, 4.452, 5.915], [2.91, 8.104, 11.536], [7.135, 4.186, 5.848], [0.351, 3.964, 11.78], [8.097, 5.47, 6.224], [7.276, 2.405, 11.931], [2.338, 1.19, 5.66], [6.464, 1.461, 9.61], [5.652, 2.505, 7.293], [5.658, 7.373, 9.49], [7.101, 6.65, 9.593], [0.808, 6.802, 14.902], [0.326, 8.301, 8.285], [8.336, 8.188, 11.722], [5.387, 7.601, 7.893], [7.51, 8.94, 6.826], [7.23, 10.467, 11.64], [2.169, 5.612, 11.038], [2.685, 3.723, 7.628], [7.8, 0.941, 7.417], [0.998, 2.609, 11.112], [9.202, 10.196, 5.271], [6.424, 1.254, 11.192], [0.176, 9.542, 5.602], [0.822, 5.523, 11.947], [9.549, 5.746, 5.523], [3.434, 1.372, 10.861], [10.194, 6.449, 11.255], [5.148, 8.707, 5.631], [6.307, 1.23, 8.064], [0.181, 9.492, 7.216], [1.905, 9.059, 10.719], [5.659, 4.421, 12.185], [9.615, 8.212, 9.357], [4.446, 6.512, 10.131], [7.348, 5.188, 8.963], [5.132, 10.328, 5.887], [8.265, 4.483, 12.95], [1.743, 5.409, 5.687], [5.978, 4.854, 8.129], [1.137, 5.973, 13.46], [0.517, 6.892, 7.494], [3.526, 1.808, 9.3], [3.448, 6.541, 11.405], [0.481, 6.482, 5.92], [0.49, 7.967, 5.135], [2.345, 2.781, 5.202], [3.814, 0.568, 5.342], [5.886, 8.626, 10.513], [1.669, 8.627, 9.184], [0.096, 1.459, 11.757], [2.765, 4.144, 6.057], [6.256, 7.944, 6.562], [7.645, 4.271, 10.254], [3.913, 6.253, 12.896], [8.501, 5.274, 7.799], [4.852, 1.206, 11.593], [6.557, 0.323, 5.225], [7.849, 10.387, 6.155], [6.874, 8.905, 11.798], [0.434, 8.979, 11.476], [1.267, 0.123, 5.03], [1.074, 2.586, 9.469], [5.297, 0.058, 7.513], [2.272, 2.344, 8.373], [1.971, 1.234, 7.243], [5.749, 4.013, 6.739], [7.004, 6.656, 5.944], [9.718, 7.955, 10.964], [9.95, 2.189, 23.535], [4.47, 7.624, 19.585], [10.291, 3.584, 19.107], [0.827, 5.533, 19.765], [7.481, 2.194, 18.604], [3.552, 3.937, 23.961], [2.109, 7.436, 22.44], [4.7, 5.686, 23.528], [3.601, 3.934, 17.829], [5.132, 2.509, 17.646], [1.572, 7.395, 20.212], [9.948, 5.688, 23.543], [5.95, 5.687, 21.943], [5.992, 0.436, 23.909], [1.153, 2.16, 19.774], [1.969, 3.953, 20.388], [8.8, 7.439, 23.97], [7.163, 4.011, 20.331], [8.803, 0.445, 23.969], [4.77, 0.444, 19.399], [8.801, 3.936, 23.965], [4.698, 9.183, 23.533], [8.161, 7.465, 18.403], [0.699, 9.181, 21.958], [7.041, 5.672, 18.262], [6.819, 2.144, 16.494], [8.523, 3.724, 16.755], [0.743, 3.939, 23.908], [10.268, 0.745, 19.314], [9.494, 5.997, 19.053], [4.462, 5.749, 17.952], [3.227, 9.185, 22.146], [7.027, 7.421, 20.259], [9.024, 0.34, 13.984], [3.118, 7.331, 17.707], [8.479, 2.189, 22.146], [0.743, 0.438, 23.908], [7.365, 7.438, 22.436], [6.99, 9.229, 18.329], [3.551, 7.436, 23.96], [9.95, 9.187, 23.545], [5.598, 5.786, 19.717], [8.478, 9.19, 22.159], [3.224, 5.686, 22.144], [8.441, 0.235, 18.702], [0.706, 2.187, 21.952], [0.145, 8.226, 14.538], [7.185, 0.393, 20.359], [0.698, 5.691, 21.956], [3.23, 2.185, 22.151], [5.992, 3.943, 23.908], [5.789, 2.19, 19.78], [3.552, 0.434, 23.964], [5.68, 9.212, 19.872], [4.372, 8.492, 16.76], [4.662, 3.9, 19.771], [10.337, 5.719, 15.628], [7.366, 0.439, 22.441], [2.083, 9.067, 18.146], [8.477, 5.689, 22.155], [5.991, 7.433, 23.904], [8.408, 4.163, 18.721], [7.363, 3.939, 22.436], [0.906, 9.316, 19.711], [4.698, 2.186, 23.54], [9.546, 8.875, 18.966], [5.952, 2.193, 21.958], [6.43, 3.416, 15.046], [0.742, 7.438, 23.918], [5.953, 9.182, 21.951], [2.114, 3.936, 22.435], [2.115, 0.435, 22.437], [2.041, 0.4, 20.359], [1.919, 5.437, 18.101], [3.723, 0.284, 16.896], [2.553, 2.484, 11.654], [2.199, 2.369, 18.067], [5.882, 0.526, 15.814], [9.253, 2.38, 13.212], [2.855, 10.14, 14.888], [7.777, 5.506, 15.232], [5.606, 6.188, 15.0], [7.707, 9.53, 15.202], [6.264, 8.659, 13.256], [4.646, 4.504, 14.164], [0.38, 2.308, 14.629], [8.17, 7.552, 16.452], [3.206, 3.885, 15.896], [8.399, 0.698, 16.778], [4.207, 8.071, 14.423], [0.666, 3.644, 16.313], [0.808, 10.371, 13.821]]}, "structure_after_r2SCAN": {"cell_angstrom": [10.5, 10.5, 29.0], "elements": "Si O O O O O O Si O Si O O Si O Si Si O O O O O O O Si O Si Si Si O Si O O Si O Si O O O Si Si O O O O O O Si Si O O O O O O Si Si O O O O O Si Si O O O O Si O Si O Si Hf O O Hf O O Hf Hf Hf O O Hf O O Hf O O O O O O Hf Hf O O Hf O O O O O O O O Hf O O Hf O O Hf Hf O O Hf O O O O O O Hf O Hf O O O Hf O O O Hf Hf Hf Hf O O O O O Hf Hf O O Pr O O O Gd O Pr O Pr O Gd O O O O Pr Pr Pr", "tags": "11101010101011101001100101010110001111101001011000011100110100110100000121111222111222112121221211121112111222122122121122212111121221212121222211111111111111111111", "positions_angstrom": [[7.151, 4.058, 11.713], [2.478, -0.013, 10.986], [2.132, 6.898, 15.533], [4.388, 4.452, 5.915], [2.912, 8.046, 11.491], [7.135, 4.186, 5.848], [0.247, 3.947, 11.685], [8.097, 5.47, 6.224], [7.23, 2.387, 11.882], [2.338, 1.19, 5.66], [6.4, 1.432, 9.612], [5.652, 2.505, 7.293], [5.599, 7.3, 9.472], [7.046, 6.588, 9.64], [0.674, 6.742, 14.733], [0.326, 8.301, 8.285], [8.265, 8.233, 11.648], [5.387, 7.601, 7.893], [7.51, 8.94, 6.826], [7.04, 10.434, 11.661], [1.968, 5.66, 10.796], [2.685, 3.723, 7.628], [7.8, 0.941, 7.417], [0.881, 2.579, 11.059], [9.202, 10.196, 5.271], [6.328, 1.257, 11.194], [0.176, 9.542, 5.602], [0.659, 5.52, 11.762], [9.549, 5.746, 5.523], [3.345, 1.368, 10.878], [9.984, 6.396, 11.088], [5.148, 8.707, 5.631], [6.307, 1.23, 8.064], [0.181, 9.492, 7.216], [1.89, 9.015, 10.714], [5.637, 4.419, 11.9], [9.572, 8.276, 9.302], [4.349, 6.439, 10.018], [7.358, 5.16, 8.958], [5.132, 10.328, 5.887], [8.207, 4.502, 12.859], [1.743, 5.409, 5.687], [5.978, 4.854, 8.129], [0.998, 6.061, 13.231], [0.517, 6.892, 7.494], [3.492, 1.786, 9.318], [3.312, 6.444, 11.254], [0.481, 6.482, 5.92], [0.49, 7.967, 5.135], [2.345, 2.781, 5.202], [3.814, 0.568, 5.342], [5.783, 8.574, 10.468], [1.67, 8.611, 9.173], [-0.017, 1.417, 11.682], [2.765, 4.144, 6.057], [6.256, 7.944, 6.562], [7.743, 4.185, 10.168], [3.717, 6.027, 12.726], [8.501, 5.274, 7.799], [4.762, 1.264, 11.62], [6.557, 0.323, 5.225], [7.849, 10.387, 6.155], [6.766, 8.859, 11.742], [0.41, 8.879, 11.454], [1.267, 0.123, 5.03], [1.031, 2.564, 9.421], [5.297, 0.058, 7.513], [2.272, 2.344, 8.373], [1.971, 1.234, 7.243], [5.749, 4.013, 6.739], [7.004, 6.656, 5.944], [9.631, 7.947, 10.892], [9.883, 1.981, 23.165], [4.444, 7.412, 19.284], [10.276, 3.378, 18.69], [0.778, 5.331, 19.425], [7.43, 1.987, 18.284], [3.485, 3.73, 23.592], [2.043, 7.229, 22.07], [4.634, 5.478, 23.158], [3.561, 3.737, 17.547], [5.077, 2.316, 17.323], [1.531, 7.191, 19.841], [9.882, 5.48, 23.174], [5.883, 5.479, 21.573], [5.925, 0.228, 23.539], [1.098, 1.948, 19.426], [1.908, 3.742, 20.034], [8.734, 7.232, 23.6], [7.13, 3.806, 19.982], [8.737, 0.237, 23.6], [4.741, 0.226, 19.051], [8.735, 3.729, 23.595], [4.632, 8.976, 23.164], [8.146, 7.255, 18.108], [0.633, 8.974, 21.588], [7.023, 5.445, 17.905], [6.761, 1.907, 16.196], [8.502, 3.487, 16.426], [0.676, 3.732, 23.538], [10.224, 0.531, 18.994], [9.445, 5.768, 18.743], [4.417, 5.546, 17.661], [3.161, 8.977, 21.776], [6.985, 7.204, 19.913], [8.893, 0.215, 13.782], [3.077, 7.154, 17.447], [8.412, 1.982, 21.776], [0.677, 0.23, 23.538], [7.298, 7.231, 22.066], [6.981, 9.013, 18.009], [3.485, 7.228, 23.591], [9.884, 8.98, 23.175], [5.577, 5.569, 19.368], [8.412, 8.983, 21.789], [3.157, 5.479, 21.775], [8.402, 0.018, 18.392], [0.64, 1.979, 21.583], [-0.016, 8.181, 14.49], [7.129, 0.188, 20.015], [0.631, 5.483, 21.586], [3.164, 1.978, 21.782], [5.926, 3.735, 23.538], [5.743, 1.976, 19.434], [3.486, 0.227, 23.594], [5.643, 9.002, 19.513], [4.347, 8.29, 16.516], [4.636, 3.692, 19.448], [10.26, 5.566, 15.393], [7.3, 0.232, 22.072], [2.063, 8.912, 17.835], [8.41, 5.482, 21.785], [5.925, 7.225, 23.534], [8.371, 3.94, 18.374], [7.296, 3.732, 22.066], [0.861, 9.127, 19.366], [4.632, 1.979, 23.171], [9.523, 8.669, 18.618], [5.886, 1.985, 21.588], [6.408, 3.163, 14.739], [0.676, 7.231, 23.548], [5.886, 8.975, 21.581], [2.047, 3.728, 22.066], [2.049, 0.228, 22.067], [1.989, 0.206, 20.012], [1.888, 5.238, 17.792], [3.666, 0.088, 16.602], [2.433, 2.474, 11.638], [2.172, 2.152, 17.749], [5.827, 0.296, 15.563], [9.147, 2.284, 13.246], [2.796, 9.918, 14.616], [7.663, 5.314, 15.071], [5.491, 5.963, 14.777], [7.653, 9.312, 14.996], [6.165, 8.495, 13.178], [4.566, 4.277, 13.894], [0.394, 2.033, 14.532], [8.118, 7.342, 16.179], [3.102, 3.714, 15.64], [8.349, 0.496, 16.504], [4.085, 7.863, 14.205], [0.651, 3.543, 16.123], [0.71, 10.28, 13.675]]}, "notes_on_the_results": {"known_limit": "Where our DFT code holds a lanthanide's 4f shell in the core, it uses pslibrary's PAW files with an added f projector. That projector was set by agreement with VASP, so a repeat in VASP isn't wholly independent. "}, "run_times": ["melt and quench of 2 cells with the learned potential PET-MAD, 64 runs (164 atoms): 1,934 to 5,823 s each on 4 vCPUs (AMD EPYC, Intel Xeon).", "r²SCAN relaxation in VASP, 128 runs (164 atoms): 898 to 4,539 s each on 16 vCPUs (AMD EPYC, Intel Xeon).", "HSE06 single point in VASP, 4 runs (164 atoms): 1,324 to 2,390 s each on 16 vCPUs (AMD EPYC, Intel Xeon)."]}